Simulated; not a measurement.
{"formula": "CsInNpSe3", "space_group": "P2_1/m", "property": "Bader charges", "method": {"name": "r²SCAN+rVV10, with Bader's analysis of the density", "program": "our DFT code", "known_error": "In our tests on over 100 crystals, our DFT code's and VASP's mean charges of an element differed by 0.01 e in the median, and by about 0.3 e at most, in perchlorates, where our DFT code's match a calculation with all the electrons."}, "notes": ["Sites are numbered by element in the order of the structure's list, and are given only where an element's atoms differ by 0.05 e or more.", "A Bader charge is not an oxidation state: in a salt it's usually smaller, and in an alloy it also counts how the atoms share the space.", "Our own script averages the atoms' charges, and gives any maximum of the density on a bond between two like atoms of a non-metal or metalloid to those atoms.", "Electrons between the atoms, as in an electride, count as an atom's unless the density has a maximum there.", "The values leave out spin–orbit coupling.", "The remaining notes are on the crystal's structure and ground state.", "A partly filled 5f shell has several states in r²SCAN, and a calculation can end in one that is up to 0.1 eV per atom above the lowest, with another gap and another ranking of the magnetic orders.", "The ground state's moments on neptunium are the spins alone, without the orbital moments that spin–orbit coupling brings. The real moments on neptunium, and their order, may be quite different, or they may vanish.", "r²SCAN puts the filled 5f levels of neptunium too high and the empty ones too low, which can close a gap, and then makes its magnetic order unreliable.", "r²SCAN+rVV10 can give a metal moments that are too large, or that the real one lacks, and can choose the wrong order."], "caution": "The crystal's structure or ground state is in some doubt; see the notes after the results.", "values": {"mean_charges_e": {"Cs": 0.8, "In": 0.62, "Np": 1.82, "Se": -1.08}, "charges_of_unlike_sites_e": {"Se1": -1.08, "Se2": -1.16, "Se3": -1.0}, "mean_basin_volumes_Å3": {"Cs": 38.4, "In": 24.1, "Np": 21.3, "Se": 37.9}}, "structure": {"cell": {"a": 9.139, "b": 4.101, "c": 11.538, "beta": 108.37}, "sites": [["Cs", "2e", 0.2394, 0.25, 0.2854], ["In", "2e", 0.1216, 0.25, 0.5708], ["Np", "2e", 0.6472, 0.25, 0.1527], ["Se", "2e", 0.1166, 0.25, 0.8019], ["Se", "2e", 0.5854, 0.25, 0.8922], ["Se", "2e", 0.6667, 0.25, 0.4099]], "relaxed_in": "r²SCAN+rVV10", "starting_structure": "a calculated one from the Alexandria database"}, "ground_state": {"method": "r²SCAN+rVV10", "program": "our DFT code", "energy_above_hull_meV_per_atom": 58, "magnetic_order": "ferromagnetic", "kind_of_order_is_decided_in_this_method": false}, "notes_on_the_results": {"notes": ["The basins leave out 4% of the cell, where the density is under 0.001 electrons per bohr³.", "The remaining notes are on the crystal's structure and ground state.", "The magnetic order is undecided, since the lowest states are too close to rank with confidence."]}, "run_times": {"this_property": ["Our DFT code, r²SCAN+rVV10 single point with Bader charges (12 atoms, 240 k-points, spin-polarised): 29 min on 16 vCPUs (Intel Xeon)."]}}